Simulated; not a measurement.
{"series": "Sc(cyclo[CCHCHCHCH])CpCl* (Cp is cyclopentadienyl, C5H5), on the clean faces of conductors", "what_changes": "the face", "about": "These values are gathered from the members' own records, and the series may have further members that aren't given here. A pair of members is compared in the methods that have both. The methods disagree on it if two put it in opposite orders, each by more than any stated margin, and it's otherwise too close to tell if one is within that margin. Signs are counted likewise. A percentage is null where the mean size is within the margin. Agreement between methods doesn't show that they're right.", "quantities": [{"quantity": "the energy of Sc(solid) + 10 CH4(g) + HCl(g) → Sc(cyclo[CCHCHCHCH])CpCl* + 16 H2(g), in eV", "methods_and_checks": ["Plane-wave PAW DFT. rev-vdW-DF2 made the structures and vibrations, from starts that learned potentials proposed, and r²SCAN+rVV10, optB88-vdW and RPBE are single points on those structures. optB88-vdW is close kin to rev-vdW-DF2, so their agreement shows little, and RPBE has no dispersion, so it binds large fragments too weakly. A star marks what is adsorbed. Each fragment is alone in its cell on a clean face, where a film that grows is crowded and rough. Energies are electronic, with no zero-point energy unless they say so. Against 9 binding energies of H, O and small molecules on Ru, Rh and Ir, derived from measurements, the mean absolute error was 0.33 eV (29% of the mean size) in rev-vdW-DF2, 0.49 (43%) in r²SCAN+rVV10, 0.33 (29%) in optB88-vdW and 0.29 (25%) in RPBE. In rev-vdW-DF2, all of them were too strong. RPBE's error is mostly that of NH₃ and two alkanes, which it binds too weakly or not at all. In rev-vdW-DF2, 7 differences between them of over 0.2 eV (0.61 on average) were 25% off, and 100% had the right sign. So rev-vdW-DF2 missed our pass mark (0.2 eV and 25%, with differences under 50% off and 85% right in sign). Trends between faces are barely tested. No measured case had a halogen, a precursor or a large ligand, or was on Mo or a compound. In all 26 whole reactions that were checked against tabulated enthalpies (of metal halides, carbonyls and RuO₄), all four methods put the way from the gaseous precursor to the film too far uphill, by a mean 1.6 to 1.9 eV a molecule (47% to 57% of the mean size). Their spread doesn't show this error, and how it's shared among the steps is unknown."], "members": [{"member": "Al₃Sc(111)", "note": "It has a ring that lies on the slab, and holds its Sc by only one carbon, so it's well on the way to splitting.", "rev-vdW-DF2": 5.77, "r²SCAN+rVV10": 6.99, "optB88-vdW": 5.56, "RPBE": 9.1}, {"member": "ScSi(010)", "rev-vdW-DF2": 5.01, "r²SCAN+rVV10": 6.09, "optB88-vdW": 4.72, "RPBE": 8.37}], "agreement": {"margin": 0.05, "all methods but RPBE": {"on_each_member's_sign": {"agree": 2, "disagree": 0}, "on_each_pair's_order": {"agree": 1, "disagree": 0}}, "all methods": {"on_each_member's_sign": {"agree": 2, "disagree": 0}, "on_each_pair's_order": {"agree": 1, "disagree": 0}}, "r²SCAN+rVV10 against rev-vdW-DF2": {"on_each_member's_sign": {"agree": 2, "disagree": 0}, "on_each_pair's_order": {"agree": 1, "disagree": 0}, "mean_difference": 1.15, "mean_absolute_difference_as_percent_of_the_mean_size": 21.3, "mean_absolute_difference_in_changes_between_members_as_percent_of_their_mean_size": 18.4}, "optB88-vdW against rev-vdW-DF2": {"on_each_member's_sign": {"agree": 2, "disagree": 0}, "on_each_pair's_order": {"agree": 1, "disagree": 0}, "mean_difference": -0.25, "mean_absolute_difference_as_percent_of_the_mean_size": 4.6, "mean_absolute_difference_in_changes_between_members_as_percent_of_their_mean_size": 10.5}, "RPBE against rev-vdW-DF2": {"on_each_member's_sign": {"agree": 2, "disagree": 0}, "on_each_pair's_order": {"agree": 1, "disagree": 0}, "mean_difference": 3.34, "mean_absolute_difference_as_percent_of_the_mean_size": 62.1, "mean_absolute_difference_in_changes_between_members_as_percent_of_their_mean_size": 3.9}}}]}